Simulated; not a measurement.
{"formula": "CaGe(PO4)2", "space_group": "C2/m", "property": "electronic permittivity and Born charges", "method": {"name": "HSE06 perturbation theory, with the ions held, on the structure from r²SCAN", "program": "dft", "known_error": "In our tests of HSE06 on 19 crystals without moments, the electronic permittivity was typically 2% from the measured one, and at worst 35% too low."}, "notes": ["The indices and the reflectance, at normal incidence, hold well below the gap and above the vibrations, and the polarisability is by Clausius and Mossotti's relation. A single permittivity is a mean over directions, and the single index and the reflectance follow from the mean electronic permittivity. The principal indices are listed lowest first, and the birefringence is their spread.", "Tensors have x along a and y in the plane of a and b, and a Born tensor is that of the atom at its site's listed position, with a row for each direction of the field. An element's sites are numbered in the structure's order.", "The structure's stability wasn't tested in HSE06.", "The remaining notes are on the crystal's structure and ground state.", "A measured crystal that otherwise matches it is reported with a distortion to a lower symmetry, which the calculated one lacks.", "The gap in r²SCAN is typically 20 to 30% too narrow, by our tests."], "values": {"electronic_permittivity": 2.79, "refractive_index": 1.67, "principal_refractive_indices": [1.655, 1.676, 1.677], "birefringence": 0.022, "reflectance_below_the_gap": 0.063, "electronic_polarisability_Å3_per_formula_unit": 12.3, "electronic_permittivity_tensor": [[2.77, 0, -0.04], [0, 2.81, 0], [-0.04, 0, 2.78]], "born_charges_e": [{"site": "Ca", "mean": 2.55, "tensor": [[2.46, 0, 0.06], [0, 2.34, 0], [-0.27, 0, 2.86]]}, {"site": "Ge", "mean": 4.27, "tensor": [[4.42, 0, -0.63], [0, 4.56, 0], [0.49, 0, 3.84]]}, {"site": "P", "mean": 3.63, "tensor": [[3.58, 0, 0.42], [0, 3.92, 0], [-0.33, 0, 3.4]]}, {"site": "O1", "mean": -1.72, "tensor": [[-2.38, 0, -0.88], [0, -1.15, 0], [-0.63, 0, -1.62]]}, {"site": "O2", "mean": -1.63, "tensor": [[-1.67, 0, 0.35], [0, -1.25, 0], [0.51, 0, -1.96]]}, {"site": "O3", "mean": -1.85, "tensor": [[-1.49, -0.75, 0.2], [-0.76, -2.48, 0.35], [0.17, 0.35, -1.58]]}]}, "structure": {"cell": {"a": 7.742, "b": 5.112, "c": 6.992, "beta": 92.7}, "sites": [["Ca", "2a", 0, 0, 0], ["Ge", "2c", 0, 0, 0.5], ["P", "4i", 0.3635, 0, 0.7167], ["O", "4i", 0.2338, 0, 0.5452], ["O", "4i", 0.2937, 0, 0.913], ["O", "8j", 0.0208, 0.2514, 0.3021]], "relaxed_in": "r²SCAN", "starting_structure": "a calculated one from the Open Quantum Materials Database"}, "ground_state": {"method": "r²SCAN", "program": "dft", "energy_above_hull_meV_per_atom": 0, "magnetic_order": "none"}, "run_times": {"this_property": ["HSE06 single point (12 atoms, 24 k-points): 6 s on 16 vCPUs (AMD EPYC).", "HSE06 DFPT permittivity and Born charges with their ground state (12 atoms, 24 k-points, further k-points of its own for the field's response): 22 s on 16 vCPUs (AMD EPYC).", "Together these used 7.5 vCPU-minutes."]}}